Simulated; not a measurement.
{"formula": "Sc2CrHfS6", "space_group": "R3", "property": "effective masses", "method": {"name": "r²SCAN without spin–orbit coupling or phonons, as the bare bands' conductivity masses, averaged over each edge's carriers at 300 K", "program": "The DFT code and BoltzTraP2 26.3.1"}, "notes": ["A carrier's mass is the harmonic mean over directions.", "The distance to the next band is the least at one k-point, among the states within 0.1 eV of the edge.", "The masses are averaged over magnetic domains.", "The moments are held in their order, which a real crystal may have lost at 300 K. Another order, even of nearly the same energy, can halve or double a heavy mass.", "The remaining notes are on the crystal's structure and ground state.", "r²SCAN can choose the wrong magnetic order, or give one to a crystal that really has none.", "r²SCAN puts the magnetic metals Cr, Fe and Co too low in energy beside many of their compounds, so this crystal's energy above the hull may be too high."], "caution": "Some of these results are doubtful; see the notes after them.", "structure": {"cell": {"a": 6.374, "c": 17.517}, "sites": [["Sc", "3a", 0, 0, 0], ["Sc", "3a", 0, 0, 0.4992], ["Cr", "3a", 0, 0, 0.1902], ["Hf", "3a", 0, 0, 0.6889], ["S", "9b", 0.0245, 0.3511, 0.262], ["S", "9b", 0.0278, 0.6773, 0.7632]], "relaxed_in": "r²SCAN", "starting_structure": "a calculated one from the Alexandria database"}, "values": {"electron_mass_mₑ": 3.2, "electron_masses_by_direction_mₑ": {"in the ab plane": 2.9, "along c": 4.3}, "electron_density_of_states_mass_mₑ": 5.3, "effective_density_of_conduction_states_at_300_K_per_cm3": 3.1e+20, "distance_to_the_next_conduction_band_of_its_spin_eV": 0.18, "hole_mass_mₑ": 4.8, "hole_masses_by_direction_mₑ": {"in the ab plane": 6.2, "along c": 3.3}, "hole_density_of_states_mass_mₑ": 7.2, "effective_density_of_valence_states_at_300_K_per_cm3": 4.8e+20, "distance_to_the_next_valence_band_of_its_spin_eV": 1.1}, "ground_state": {"method": "r²SCAN", "program": "dft", "energy_above_hull_meV_per_atom": 59, "magnetic_order": "antiferromagnetic", "kind_of_order_is_decided_in_this_method": false}, "notes_on_the_results": {"notes": ["The gap of these bands, 0.35 eV, is well under HSE06's, 1.52, but HSE06 can overstate the gaps of such compounds, so either may be the nearer.", "The real crystal may be a metal, without these band edges.", "The magnetic cell is twice as large as the crystal's primitive cell. That folds the bands, so the next band can be the same one, brought from another wavevector.", "The remaining notes are on the crystal's structure and ground state.", "The magnetic order is undecided, since the lowest states are too close to rank with confidence.", "In its magnetic order, a distortion strains the crystal by up to 2.1% and shifts atoms by up to 0.08 Å, which is averaged out in the structure that is given.", "Without a U, the gap in r²SCAN of a compound with moments on an open d shell can be several times too narrow."], "on_the_method": {"known_error": "We have no test on magnets or on bands as narrow as its electrons' and holes', whose masses depend strongly on the functional, and whose real carriers often hop as small polarons."}}, "run_times": {"this_property": ["r²SCAN single point with band energies, 6 runs (20 atoms, 256 k-points, spin-polarised): from 1.8 min (bands at 2 k-points) to 4.0 min (bands at 320 k-points) on 16 vCPUs (AMD EPYC), summing to 18 min.", "BoltzTraP2, band interpolation and Boltzmann transport (20 atoms, 8 bands, 595 irreducible k-points): 10 s on 4 vCPUs (AMD EPYC).", "Together these used 4.7 vCPU-hours."]}}